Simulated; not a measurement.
{"formula": "Ti9ZnIn2", "space_group": "P4/mmm", "property": "plasma frequency and Fermi velocity", "method": {"name": "r²SCAN", "program": "The DFT code and BoltzTraP2 26.3.1", "known_error": "In our tests on 28 metals, its plasma frequencies missed the measured ones by 13% in the median and were mostly too high, most of all in the magnets Fe and FeSn, at 1.7 and 2.6 times the measured."}, "notes": ["BoltzTraP2 interpolated the bands from 105 irreducible k-points. The sums over the Fermi surface are at 300 K, without spin–orbit coupling. The plasma frequency is Drude's, unscreened. All electrons are taken to have one mean free path λ, which isn't calculated. Correlations that make electrons heavier are left out.", "These are the figures of the magnetic order that is given, and can change much with that order.", "The remaining notes are on the crystal's structure and ground state.", "r²SCAN can give a metal moments that are too large, or that the real one lacks, and can choose the wrong order."], "values": {"plasma_frequency_eV": 2.62, "rms_fermi_velocity_1e5_m_per_s": 2.76, "resistivity_times_mean_free_path_1e-16_ohm_m2": 22.0, "lowest_plasma_frequency_eV": 2.36, "highest_plasma_frequency_eV": 2.75, "resistivity_times_mean_free_path_along_best_axis_1e-16_ohm_m2": 20.1, "resistivity_times_mean_free_path_along_worst_axis_1e-16_ohm_m2": 27.3, "spin_polarisation_of_current_percent": 26}, "structure": {"cell": {"a": 4.17, "c": 12.421}, "sites": [["Ti", "1a", 0, 0, 0], ["Ti", "2e", 0, 0.5, 0.5], ["Ti", "2g", 0, 0, 0.3269], ["Ti", "4i", 0, 0.5, 0.1563], ["Zn", "1c", 0.5, 0.5, 0], ["In", "2h", 0.5, 0.5, 0.3287]], "relaxed_in": "r²SCAN", "starting_structure": "a calculated one from the Alexandria database"}, "ground_state": {"method": "r²SCAN", "program": "dft", "energy_above_hull_meV_per_atom": 18, "magnetic_order": "ferromagnetic"}, "notes_on_the_results": {"notes": ["The plasma frequency is 2.75 eV in the ab plane and 2.36 along c, with a root mean square of 2.62.", "The resistivity times λ is 20.1 × 10⁻¹⁶ Ω m² in the ab plane and 27.3 along c, with a harmonic mean of 22.0.", "The mean plasma frequency is 2.08 eV for the majority spin and 1.60 eV for the minority spin, which add in squares. In these sums the two spins have 0.43 and 0.20 states per eV and atom, with root-mean-square velocities of 2.65 and 2.98 × 10⁵ m/s. With one relaxation time, the current's spin polarisation is 26%, in favour of the majority spin."]}, "run_times": {"this_property": ["r²SCAN single point with band energies, 3 runs (12 atoms, 392 k-points, spin-polarised): from 15 s (bands at 45 k-points) to 45 s (bands at 320 k-points) on 16 vCPUs (AMD EPYC), summing to 79 s.", "BoltzTraP2, band interpolation and Boltzmann transport, 2 runs (12 atoms, 22 bands): 6 s (45 irreducible k-points) and 7 s (105 irreducible k-points) on 4 vCPUs (AMD EPYC).", "Together these used 22 vCPU-minutes."]}}